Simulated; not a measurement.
{"formula": "SiSe2", "space_group": "Ibam", "property": "point defect", "of": {"defect": "Si on Se's site"}, "method": {"name": "r²SCAN+rVV10 supercell at one k-point, searched from several starting structures in PBEsol, corrected for its size, and set against HSE06's band edges", "program": "VASP 6.6.1, with our DFT code for the band edges and the permittivity, and pydefect 0.10.1 for the correction", "known_error": "This sort of defect wasn't checked systematically, but donors' levels deeper than 0.1 eV were 0.4 eV from measured ones on average, and anion vacancies' 0.6 eV; formation energies were 0.5 eV off for Schottky and Frenkel pairs, nearly all in halides, and a like calculation of neutral oxygen vacancies was 0.8 eV off."}, "notes": ["Charges from +2 to −2 were calculated, in a supercell of 48 atoms whose images lie 11.7 Å apart. There, at one mean-value k-point, away from Γ, VASP relaxed 27 defect structures with PBEsol, and then, with r²SCAN+rVV10, the best at each charge that the defect held. A relaxation stops, often at its first step in the second functional, once it is predicted to gain under 4 meV more in the first or 8 meV in the second, and that gain is counted. One that runs out of steps may have up to 50 meV left. The size correction (after Kumagai and Oba) uses a static permittivity of 4.3 to 9.2 by axis.", "Only the nearest neighbours are listed, so longer bonds may be left out.", "The remaining notes are on the crystal's structure and ground state.", "A real form can lie above another if it is made at high pressure or temperature. DFT can also misrank two forms, as r²SCAN puts rutile above anatase, and hcp Co above bcc.", "The gap in r²SCAN+rVV10 is typically 20 to 30% too narrow, by our tests."], "caution": "Some of these results are doubtful; see the notes after them.", "values": {"stable_charges": null, "transition_levels": null, "formation_energy_with_fermi_level_at_valence_band_top_eV": null, "formation_energy_with_fermi_level_in_mid_gap_eV": null}, "structure": {"cell": {"a": 5.999, "b": 9.57, "c": 5.849}, "sites": [["Si", "4a", 0, 0, 0.25], ["Se", "8j", 0.2146, 0.1244, 0]], "relaxed_in": "r²SCAN+rVV10", "starting_structure": "a measured one from the Crystallography Open Database"}, "ground_state": {"method": "r²SCAN+rVV10", "program": "our DFT code", "energy_above_hull_meV_per_atom": 15, "magnetic_order": "none"}, "notes_on_the_results": {"notes": ["The band edges are HSE06's, by our DFT code, 2.6 eV apart. Aligned by the mean electrostatic potential, HSE06's valence-band top lies 0.34 eV below r²SCAN+rVV10's, and its conduction-band bottom 0.27 eV above r²SCAN+rVV10's, whose gap is 2.01 eV with the supercell's settings. Unless it is said below, a deep level stays put while those edges move, so its depth changes by that edge's shift.", "The defect's levels aren't settled, since at a charge of +2 and −2 the whole cell rearranged. Started from the same rearrangement, the perfect supercell gains nothing that matters in PBEsol, so the rearrangement is the defect's own, and reaches too far for this cell.", "The study goes on without counting those runs of the defect, so none of the numbers below is settled. That leaves no calculated state at a charge of +2, though one there may be stable. It may lie far lower, so any formation energy below may be far too high, and any charge beyond those that were calculated is a guess. As the Fermi level rises through the gap, the defect's charge goes from +1 to 0, then −1. (+1/0) lies 0.78 eV above the valence-band top and 1.84 eV below the conduction-band bottom. (0/−1) lies 1.91 eV above the valence-band top and 0.71 eV below the conduction-band bottom.", "At a charge of −1, with one unpaired electron and 61% of the atoms' spin on one Si, it has 2 Si at 2.32 Å, where Se had 2 Si at 2.28 Å, and lies 0.3 Å off the site. At a charge of 0, it has 2 Si at 2.41 Å and 1 Se at 2.57 Å, where Se had 2 Si at 2.28 Å, and lies 1.2 Å off the site. At a charge of +1, with one unpaired electron and 51% of the atoms' spin on one Si, it has 2 Si at 2.36 Å and 1 Se at 2.46 Å, where Se had 2 Si at 2.28 Å, and lies 0.8 Å off the site, and one Se atom has moved 1.4 Å towards the defect's site.", "Formation energy, not settled: 2.29 eV with the Fermi level in mid-gap (1.50 eV at the valence-band top and 1.58 eV at the conduction-band bottom), under the conditions of growth that favour the defect most, with chemical potentials, counted from the elements at 0 K, of 0.00 eV for Si and −0.73 eV for Se, in equilibrium with elemental Si. Under the conditions that favour it least, it costs 2.20 eV more.", "At a charge of +1 the defect can capture an electron from the conduction-band bottom, which frees 1.84 eV. Its luminescence isn't settled, since its levels aren't, so these numbers are only for information. The atoms then move, by 20.7 amu^½ Å in mass-weighted distance, and give 0.71 eV to phonons, so the emission peaks at 1.13 eV. Of that relaxation, 0.06 eV is the correction for the cell's size, mostly for the ions' polarisation beyond it. The motion and its forces are only those within the cell. By the forces that set off that motion, the phonons' mean energy is 24 meV, and so the Huang–Rhys factor is 30. That makes the band 0.31 eV wide at half its height in the cold, and 0.47 eV at 300 K. The two states' parabolas cross 0.45 eV up, which is the classical barrier to capture without light. Any error in HSE06's gap passes into these energies.", "At a charge of +2, 0 and −2 at least one starting structure didn't settle, or rearranged the whole cell, and is left out.", "These further numbers aren't settled. States at a charge of +2 and −2 aren't counted, since the whole cell rearranged. If they are counted, then by r²SCAN+rVV10's own states, at +2, +1, 0, −1 and −2, (+2/+1) lies 0.62 eV above the valence-band top, and the uncounted state at a charge of −2 misses being stable by 0.30 eV.", "The remaining notes are on the crystal's structure and ground state.", "The crystal lies 15 meV per atom above another structure of this formula, one built by analogy with a form of SiS₂, in space group P2_1/c, whose strongest bonds, judged by their lengths, form layers."]}, "run_times": {"this_property": ["Our DFT code, r²SCAN single point, 2 runs (6 atoms): 4 s (72 k-points) and 8 s (245 k-points) on 4 vCPUs (Intel Xeon 6975P-C).", "Our DFT code, r²SCAN single point with band energies, 3 runs (6 atoms): from 4 s (5×5×5 k-mesh, bands at 4 k-points) to 15 s (72 k-points, bands at 78 k-points) on 4 vCPUs, summing to 25 s.", "Our DFT code, HSE06 single point with band energies (6 atoms, 4×4×4 k-mesh, bands at 2 k-points): 30 s on 16 vCPUs (Intel Xeon).", "Our DFT code, r²SCAN DFPT Γ-point phonons, permittivity and Born charges with their ground state (6 atoms, 5×5×5 k-mesh, further k-points of its own for the field's response): 60 s on 4 vCPUs (Intel Xeon Platinum 8488C).", "pydefect, finite-size charge corrections, 24 runs: 2 to 3 s each on 4 vCPUs, summing to 51 s.", "Its runs, timed or not, include those on the perfect crystal, and any on an element, but not those behind its hull of competing phases."]}}